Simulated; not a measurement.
{"formula": "RbMgInBr6", "space_group": "P-31c", "property": "band gap", "method": {"name": "HSE06, without phonons or spin–orbit coupling, but for the values that name the coupling", "program": "dft"}, "notes": ["The change that spin–orbit coupling makes to the gap is from HSE06 made self-consistent with it.", "Coordinates of k are in the reciprocal axes of the conventional cell."], "structure": {"cell": {"a": 6.895, "c": 15.059}, "sites": [["Rb", "2b", 0, 0, 0], ["Mg", "2c", "1/3", "2/3", 0.25], ["In", "2d", "2/3", "1/3", 0.25], ["Br", "12i", 0.0019, 0.3686, 0.1475]], "relaxed_in": "r²SCAN+rVV10", "starting_structure": "a calculated one from the Alexandria database"}, "values": {"band_gap_eV": 4.11, "gap_type": "direct", "valence_top_at": "Γ", "conduction_bottom_at": "Γ", "least_direct_gap_eV": 4.11, "band_gap_with_spin_orbit_eV": 3.95, "least_direct_gap_with_spin_orbit_eV": 3.95}, "ground_state": {"method": "r²SCAN+rVV10", "program": "dft", "energy_above_hull_meV_per_atom": 25, "band_gap_eV": 3.45, "magnetic_order": "none"}, "notes_on_the_results": {"notes": ["The valence bands are as high at a point near k = (0.07, 0.07, 0.33), to within 0.01 eV."], "on_the_method": {"known_error": "In our tests on ten ionic halides to which it gave 4 to 6 eV, HSE06 was 1.1 to 2.6 eV narrower than the measured band gap."}}, "run_times": {"this_property": ["HSE06 single point with band energies (18 atoms, 12 k-points, bands at 3 k-points): 33 s on 16 vCPUs (Intel Xeon).", "r²SCAN+SOC single point with band energies (18 atoms, 12 k-points, with a search for the band edges over many further k-points): 9 s on 16 vCPUs (AMD EPYC).", "HSE06+SOC single point with band energies (18 atoms, 12 k-points, bands at 1 k-point): 38 s on 32 vCPUs (AMD EPYC).", "r²SCAN single point, 2 runs (18 atoms): 6 s (32 k-points) and 7 s (75 k-points) on 4 vCPUs (AMD EPYC).", "r²SCAN single point with band energies, 2 runs (18 atoms, 32 k-points): 7 s (bands at 21 k-points) and 10 s (bands at 29 k-points) on 16 vCPUs.", "r²SCAN single point with band energies (18 atoms, 32 k-points, bands at 12 k-points): 8 s on 4 vCPUs (AMD EPYC).", "Together these used 37 vCPU-minutes."]}}